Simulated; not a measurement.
{"formula": "Ni2PtNpO8", "space_group": "Cmmm", "property": "band gap", "method": {"name": "HSE06, without phonons or spin–orbit coupling", "program": "The DFT code, with its own PAW data", "known_error": "We have no test on such magnets, and in our tests on four magnetic dioxides of actinides HSE06 missed the measured gap by 0.3 eV on average."}, "notes": ["HSE06 with spin–orbit coupling isn't set up here for magnets.", "Spin–orbit coupling, which is left out, splits a partly filled f shell, and may change this gap markedly.", "The remaining notes are on the crystal's structure and ground state.", "A partly filled 5f shell has several states in r²SCAN, and a calculation can end in one that is up to 0.1 eV per atom above the lowest, with another gap and another ranking of the magnetic orders.", "The ground state's moments on neptunium are the spins alone, without the orbital moments that spin–orbit coupling brings. The real moments on neptunium, and their order, may be quite different, or they may vanish.", "r²SCAN puts the filled 5f levels of neptunium too high and the empty ones too low, which can close a gap, and then makes its magnetic order unreliable.", "r²SCAN+U can choose the wrong magnetic order, or give one to a crystal that really has none."], "caution": "Some of these results are doubtful; see the notes after them.", "structure": {"cell": {"a": 6.404, "b": 6.703, "c": 6.248}, "sites": [["Ni", "4k", 0, 0, 0.2406], ["Pt", "2b", 0.5, 0, 0], ["Np", "2c", 0.5, 0, 0.5], ["O", "4g", 0.2003, 0, 0], ["O", "4h", 0.1918, 0, 0.5], ["O", "8n", 0, 0.3019, 0.2397]], "relaxed_in": "r²SCAN+U (U = 2.4 eV on Ni)", "starting_structure": "a calculated one from the Alexandria database"}, "values": {"band_gap_eV": 0.17, "gap_type": null, "least_direct_gap_eV": null, "band_gap_with_spin_orbit_eV": null, "sizes_of_the_largest_moments_within_atomic_spheres_μB": {"Ni": 1.62, "Np": 1.17, "O": 0.64}}, "ground_state": {"method": "r²SCAN+U", "program": "dft", "energy_above_hull_meV_per_atom": 37, "band_gap_eV": 0.0, "band_gap_with_spin_orbit_eV": 0.0, "magnetic_order": "ferromagnetic"}, "notes_on_the_results": {"notes": ["By itself the majority spin has a gap of 0.17 eV, and the minority spin one of 1.70.", "The band edges were sought over the whole zone, but the least direct gap wasn't.", "HSE06's state is the lowest that the DFT code found in a search among other orbitals, spin states and valences, in the ground state's cell and magnetic order.", "It lies 5.6 meV per atom below the state that HSE06 reaches without a search, which has no gap.", "That search began from the moments of a lower state that a first one had met.", "Atoms of O whose moments are alike in size in r²SCAN+U, at about 0.26 μB, have from 0.23 to 0.64 μB in it.", "Some atoms of O whose moments are parallel in r²SCAN+U have opposed ones in it.", "Its electrons have less symmetry than the structure, which wasn't relaxed in that state.", "A distortion would probably widen the gap.", "The search can miss a lower state, and doesn't try orders of the charges or orbitals that need a larger cell.", "The gap is from a k-mesh of 108 points, and is 2% narrower on one of 256.", "HSE06 can hold up moments and open a false gap in a compound of a 4d or 5d metal that is really a metal, as many ruthenates and molybdates are.", "The remaining notes are on the crystal's structure and ground state.", "The crystal comes out as a metal with its U, which suits insulators: a U favours moments, and an order of charges or orbitals that would open a gap can be missed.", "Spin–orbit coupling takes the ground state's density of states at the Fermi level from 0.23 to 0.42 per eV per atom."]}, "run_times": {"this_property": ["HSE06 single point (12 atoms, 108 k-points, spin-polarised): 54 s on 16 vCPUs (Intel Xeon).", "HSE06 first search for a lower state of the electrons (12 atoms, 108 k-points, spin-polarised): 28 min on 16 vCPUs (Intel Xeon).", "HSE06 single point from a lower state's moments (12 atoms, 108 k-points, spin-polarised): 77 s on 16 vCPUs (Intel Xeon).", "HSE06 search for a lower state of the electrons (12 atoms, 108 k-points, spin-polarised): 6.5 min on 16 vCPUs (Intel Xeon).", "HSE06 single point with a search for the band edges (12 atoms, 108 k-points, spin-polarised): 34 s on 16 vCPUs (Intel Xeon).", "HSE06 single point with a search for the band edges, on a denser k-mesh (12 atoms, 256 k-points, spin-polarised): 71 s on 16 vCPUs (Intel Xeon).", "Together these used 10 vCPU-hours."]}}